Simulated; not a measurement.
{"formula": "Mg2ZnSe2S", "space_group": "Cmc2_1", "property": "point defect", "of": {"defect": "Er on Zn's site"}, "method": {"name": "HSE06 supercell at one k-point, with the atoms held where r²SCAN left them after a search in PBEsol, and corrected for its size, with the 4f electrons of Er held in the core, as many as Er³⁺ has", "program": "VASP 6.6.1, with our DFT code for the band gap and the permittivities, and pydefect 0.10.1 for the correction", "known_error": "This sort of defect wasn't checked systematically, but donors' levels deeper than 0.1 eV were 0.3 eV from measured ones on average, and anion vacancies' 0.5 eV; any level at which the 4f shell of Er gains or loses an electron is missing, and so is any charge that needs one."}, "notes": ["Charges from +1 to −3 were calculated, in a supercell of 48 atoms whose images lie 9.6 Å apart. There, at one mean-value k-point, away from Γ, VASP relaxed 22 defect structures with PBEsol, and then, with r²SCAN, the best at each charge that the defect held. A relaxation stops, often at its first step in the second functional, once it is predicted to gain under 4 meV more in the first or 8 meV in the second, and that gain is counted. One that runs out of steps may have up to 50 meV left. The size correction (after Kumagai and Oba) uses a static permittivity of 7.2 to 7.8 by axis.", "Only the nearest neighbours are listed, so longer bonds may be left out.", "The remaining notes are on the crystal's structure and ground state.", "The gap in r²SCAN is typically 20 to 30% too narrow, by our tests."], "caution": "Some of these results are doubtful; see the notes after them.", "values": {"host_band_gap_eV": 3.53, "stable_charges": [1, 0], "further_charges_may_be_stable": true, "transition_levels": [{"charges": "+1/0", "above_valence_band_eV": 3.48, "below_conduction_band_eV": 0.05, "kind": "shallow donor"}]}, "structure": {"cell": {"a": 12.335, "b": 7.063, "c": 6.575}, "sites": [["Mg", "8b", 0.1598, 0.1744, 0], ["Zn", "4a", 0, 0.3483, 0.4813], ["Se", "8b", 0.1596, 0.1752, 0.6086], ["S", "4a", 0, 0.3472, 0.1233]], "relaxed_in": "r²SCAN", "starting_structure": "a calculated one from the Alexandria database"}, "ground_state": {"method": "r²SCAN", "program": "our DFT code", "energy_above_hull_meV_per_atom": 30, "magnetic_order": "none"}, "notes_on_the_results": {"notes": ["VASP then ran HSE06 on four of the defect's structures and on the perfect cell, with the atoms held. Those are the states that were stable in r²SCAN or might become so, and the hybrid hasn't tested any other charge. The valence-band top is the perfect cell's highest level, moved by r²SCAN's step from its k-point to the true top, and the gap of 3.5 eV is HSE06's by our DFT code.", "As the Fermi level rises through the gap, the defect's charge goes from +1 to 0. (+1/0) is shallow: no deeper state of its electron was found, and a hydrogen-like model with a calculated band mass of 0.22 free-electron masses binds it by roughly 0.054 eV. No negative state was found to be stable in the gap (but no starting structure put a second electron into the first one's distortion).", "Counting from the valence-band top, the study from r²SCAN's energies, in the same gap, has (+1/0) at 3.31 eV. That study's energy at a charge of 0 isn't plain r²SCAN's, whose self-interaction tends to spread a carrier. The trapped electron's energy is taken from its orbital, as calculated in the same structure without that carrier.", "At a charge of +1, it has 2 S at 2.57 Å and 2 Se at 2.67 Å, where Zn had 2 S at 2.35 Å and 2 Se at 2.46 Å.", "At a charge of −3 at least one starting structure didn't settle, or rearranged the whole cell, and is left out. The 4f electrons of Er are held in the core, so any band edge, level or trapping that they would bring is left out.", "A shallow level's depth isn't the hybrid's own, since the model takes its mass and permittivity from the study in r²SCAN. HSE06 often makes so wide a gap too narrow, by a few tenths of an eV or, in the widest, by over 2 eV, so levels may lie further from one edge or both than is given, and one just inside the true gap may be missed."]}, "run_times": {"this_property": ["Our DFT code, r²SCAN single point (12 atoms, 36 k-points): 10 s on 4 vCPUs (AMD EPYC).", "Our DFT code, HSE06 single point (12 atoms, 3×3×3 k-mesh): 38 s on 16 vCPUs (AMD EPYC).", "Our DFT code, r²SCAN single point with band energies (12 atoms, 64 k-points, bands at 4 k-points): 14 s on 4 vCPUs (AMD EPYC).", "Our DFT code, r²SCAN DFPT Γ-point phonons, permittivity and Born charges with their ground state (12 atoms, 36 k-points, further k-points of its own for the field's response): 40 s on 16 vCPUs (AMD EPYC).", "pydefect, finite-size charge corrections, 30 runs: 2 to 5 s each on 4 vCPUs (AMD EPYC), summing to 86 s.", "Its runs, timed or not, include those on the perfect crystal, and the semilocal search for the defect's structures."]}}